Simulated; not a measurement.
{"formula": "Ac3AlVS7", "space_group": "P6_3", "property": "magnetocrystalline anisotropy and orbital moments", "method": {"name": "r²SCAN with spin–orbit coupling, in the projected form, by second variation, without the spins' canting", "program": "dft", "known_error": "On insulators with first-row d³ or high-spin d⁵ ions in our tests, it missed the measured anisotropy by up to 0.35 meV per magnetic atom. On eight of those in the DFT code, second variation missed by up to 0.13 meV, which was half of that crystal's measured value, and gave the wrong sign for one with a tiny anisotropy. r²SCAN has no unique form for spins that can tilt. On 60 random magnets with small cells, in the DFT code but with older PAW data and coarser k-meshes, the spin–orbit part in its multicollinear form, which we trust less, differed from the projected form's by a median of 21%, and had the other sign for 6."}, "notes": ["These values belong to the calculated collinear order, which may well not be the real one, and another order would have others.", "With so heavy an element, second variation can be a third off a self-consistent result.", "The anisotropy is for 0 K, and includes the dipolar energy. We haven't tested the orbital moments against measurements.", "The remaining notes are on the crystal's structure and ground state.", "r²SCAN can choose the wrong magnetic order, or give one to a crystal that really has none."], "caution": "Some of these results are doubtful; see the notes after them.", "values": {"anisotropy_constant_MJ_per_m3": -0.073, "anisotropy_energy_meV_per_magnetic_atom": -0.14, "easy_plane_at_right_angles_to": "c", "direction_is_clear_of_the_known_error": false, "orbital_moments_μB": {"spins along c": {"V": -0.023}, "spins along a": {"V": -0.026}}}, "structure": {"cell": {"a": 10.619, "c": 6.048}, "sites": [["Al", "2b", "1/3", "2/3", 0], ["Ac", "6c", 0.132, 0.3728, 0.5781], ["V", "2a", 0, 0, 0.3552], ["S", "2b", "1/3", "2/3", 0.3654], ["S", "6c", 0.079, 0.2228, 0.1068], ["S", "6c", 0.1097, 0.5903, 0.8608]], "relaxed_in": "r²SCAN", "starting_structure": "a guess, made by putting other elements into another crystal's structure, and relaxing or resizing it with learned potentials"}, "ground_state": {"method": "r²SCAN", "program": "dft", "energy_above_hull_meV_per_atom": 0, "magnetic_order": "antiferromagnetic"}, "notes_on_the_results": {"notes": ["In the calculated order, spins are opposed in all of the V–V pairs at 3.02 Å. The real crystal's pattern can be another.", "Spin–orbit coupling is added to the collinear state by second variation. In r²SCAN the spin moments within atomic spheres are V ±2.30 μB. Without spin–orbit coupling, and on a rough k-mesh, the gap is about 1.7 eV.", "The spins come out lying in the plane at right angles to c. Along c they cost 0.135 meV per magnetic atom more, so K = −0.073 MJ/m³, to within about 0.001 from the k-points and their smearing. In our tests on insulators semilocal functionals have missed by as much as this K, so which direction is easiest is in some doubt.", "In meV per magnetic atom, the energy along a less that along c is made of −0.100 from spin–orbit coupling in second variation and −0.035 from the dipolar fields between the atoms (without a sample's shape). Half the change in each element's spin–orbit energy is Al +0.000, Ac −0.045, V −0.048, S −0.006. That splits what two elements cause together equally between them, and would add up to the first part if second order were exact.", "Orbital moments are means over a site's atoms, projected on orthogonalised (Löwdin) atomic orbitals, in second variation, and positive where parallel to the atom's spin.", "The dipolar part is summed over the spin density of the run without spin–orbit coupling. It leaves out each atom's field on itself, taking an atom to be all the points that lie nearest to it. With touching spheres as the atoms, it would be −0.038 meV per magnetic atom, in place of −0.035.", "In its projected form, r²SCAN sees the spin density only along the direction that is being tested, so a tilt of the spins away from that direction has no exchange field. Symmetry lets the spins cant when they lie along some of these directions. The projected form leaves out the energy of that canting, which can exceed the whole anisotropy, and reverse its sign. Second variation in the multicollinear form, which includes canting but can also give an ion a false anisotropy, above all one of spin ½, would make the whole energy along a less that along c −0.123 meV per magnetic atom, in place of −0.135.", "The finest k-mesh has 288 points, with a smearing of 0.05 eV. The directions are compared by their free energies at that smearing. The PAW data and the cutoff, of 429 eV, are the defaults of the DFT code.", "The remaining notes are on the crystal's structure and ground state.", "Without a U, the gap in r²SCAN of a compound with moments on an open d shell can be several times too narrow."]}, "run_times": {"this_property": ["r²SCAN single point (24 atoms, 36 k-points, spin-polarised): 21 s on 8 vCPUs (Intel Xeon).", "NumPy and SciPy, dipolar sum over the spin density: 14 s on 8 vCPUs (Intel Xeon).", "r²SCAN single point with force-theorem magnetic anisotropy, continued from the converged state, 2 runs (24 atoms, 36 k-points, 288-point k-mesh for the non-self-consistent bands, spin-polarised): 3.8 to 4.4 min each on 8 vCPUs (Intel Xeon).", "Together these used 70 vCPU-minutes."]}}